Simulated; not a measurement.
{"formula": "PdTeI", "space_group": "P4_2/mmc", "property": "electric field gradients and quadrupole couplings", "method": {"name": "r²SCAN+rVV10", "program": "dft", "known_error": "In our tests on 74 crystals, 83 quadrupole couplings of various elements lay typically 10% from the measured ones, and within 25% four times in five, though small ones can be far off."}, "notes": ["The gradients are for atoms at rest. Vzz is the tensor's principal value of largest size. A coupling is the size of eQVzz/h, for the isotope's tabulated quadrupole moment Q (Stone, IAEA, INDC(NDS)-0833, 2021).", "Spin–orbit coupling is left out, which can move the gradients at and beside Te and I. In our tests it moved some heavy elements' by next to nothing, and Bi's in Bi₂Se₃ by over half."], "caution": "Some of these results are doubtful; see the notes after them.", "values": {"sites": {"Pd": {"Vzz_1e21_V_per_m2": null}, "Te": {"Vzz_1e21_V_per_m2": 5.45, "asymmetry": 0.6}, "I": {"Vzz_1e21_V_per_m2": -43.2, "asymmetry": 0.3, "Vzz_axis": "along c", "isotope": "127I", "quadrupole_coupling_size_MHz": 718, "highest_NQR_line_MHz": 212}}}, "structure": {"cell": {"a": 7.873, "c": 5.675}, "sites": [["Pd", "4j", 0.2504, 0, 0], ["Te", "4l", 0.2171, 0, 0.5], ["I", "4k", 0.2418, 0.5, 0.5]], "relaxed_in": "r²SCAN+rVV10", "starting_structure": "a calculated one from the Materials Project"}, "ground_state": {"method": "r²SCAN+rVV10", "program": "dft", "energy_above_hull_meV_per_atom": 0, "magnetic_order": "none"}, "notes_on_the_results": {"notes": ["In 10²¹ V/m², Vzz comes out as −4.04 (asymmetry 0.52) at Pd. That isn't given as a value, since it's what is left of large parts that cancel, on which our codes have disagreed.", "By Löwdin's projections, I's p orbital along the axis of Vzz holds 1.93 electrons, and the two across it 1.66 each on average. These counts move charge from anions to cations, so they compare only between sites with like neighbours, and to about 0.03 electron. In our tests such counts followed large changes of a gradient, but not always those of about 10%.", "At Te, a coarser mesh of k-points may change the gradient by up to a quarter, or by 0.04 × 10²¹ V/m² where it is small."]}, "run_times": {"this_property": ["r²SCAN+rVV10 single point with electric field gradients (12 atoms, 512 k-points): 15 s on 16 vCPUs (AMD EPYC).", "r²SCAN+rVV10 single point with electric field gradients (12 atoms, 250 k-points): 33 s on 4 vCPUs (AMD EPYC).", "r²SCAN+rVV10 single point (12 atoms, 250 k-points): 54 s on 4 vCPUs (AMD EPYC).", "Together these used 9.8 vCPU-minutes."]}}